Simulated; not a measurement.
{"formula": "Ba3Nb2S7", "space_group": "I4/mmm", "property": "orbital make-up of the electronic states", "method": {"name": "r²SCAN+rVV10, with Löwdin's projections of the states", "program": "our DFT code", "known_error": "In our tests on 61 crystals, our DFT code and VASP agreed within 0.05 eV on a centre and 1 point on a share nine times in ten, but another choice of orbitals often changes a share by 10 to 60% of itself, and typically moves a centre by 0.1 eV, or by 0.3 for an early metal's d and 0.7 for a metal's p."}, "notes": ["Our DFT code projects the states on free atoms' orbitals, made orthogonal by Löwdin's method, and our own script averages over energy, so counts and shares are approximate.", "A shell's centre is the mean energy of the middle 80% of its filled states, over all its element's atoms, and its marks are the means around their 10% and 90% points. Its count includes its share of the bonds, so a formally empty shell has one too.", "Energies are from the Fermi level, and states are counted down to −17 eV. A shell may have gaps between its marks, so its centre is a mean and needn't be a level. Weight in a distant band can pull a mark far out, and the centre too.", "Densities of states are of both spins, and are converged to about 5%, except beside narrow peaks and in dips. Those at the Fermi level are averaged over about 0.1 eV, so beside a steep edge they take in its tail.", "The rest of the states lies in shells that aren't named, such as most elements' outer s, or in no orbital, as between the atoms. Most metals' empty p shells aren't projected on, so their neighbours' counts and shares take in part of that weight.", "The empty d shell of Ba is projected on for the shares, and not for the counts.", "The d shell of Ba is wide enough to take in part of the neighbours' states, so its weight at the Fermi level can be too high.", "These states are calculated without spin–orbit coupling, which would split Ba 5p."], "structure": {"cell": {"a": 4.822, "c": 25.423}, "sites": [["Ba", "2a", 0, 0, 0], ["Ba", "4e", 0, 0, 0.1831], ["Nb", "4e", 0, 0, 0.4042], ["S", "2b", 0, 0, 0.5], ["S", "4e", 0, 0, 0.3042], ["S", "8g", 0, 0.5, 0.0956]], "relaxed_in": "r²SCAN+rVV10", "starting_structure": "a calculated one from the Alexandria database"}, "values": {"filled_shells": {"Ba 5p": {"electrons_per_atom": 6.0, "centre_eV": -13.37, "lower_mark_eV": -14.2, "upper_mark_eV": -12.5}, "Nb 4d": {"electrons_per_atom": 4.1, "centre_eV": null, "lower_mark_eV": null, "upper_mark_eV": -0.4}, "S 3p": {"electrons_per_atom": 4.9, "centre_eV": -3.39, "lower_mark_eV": -5.5, "upper_mark_eV": -1.7}}, "states_at_the_fermi_level_per_eV_per_atom": 0.23, "mean_states_per_eV_per_atom_in_ranges_from_the_fermi_level": {"−1.5 to 0 eV": 0.19, "−0.3 to 0 eV": 0.31, "0 to 0.3 eV": 0.22, "0 to 1.5 eV": 0.52}, "shares_at_the_fermi_level_percent": {"Nb 4d": 67, "S 3p": 22, "Ba 5d": 5, "the rest": 5}, "states_at_the_fermi_level_per_eV_per_atom_of_its_element": {"Ba 5d": 0.05, "Nb 4d": 0.92, "S 3p": 0.087}}, "ground_state": {"method": "r²SCAN+rVV10", "program": "our DFT code", "energy_above_hull_meV_per_atom": 16, "magnetic_order": "none"}, "notes_on_the_results": {"notes": ["Part of Nb 4d lies far down, among the s bands, which pull its lower mark down to −10.3 eV, and can pull its centre too, which comes out at −4.23 eV, so neither is given as a value.", "Within 1.5 eV of the Fermi level the density of states, per eV and atom and averaged over about 0.1 eV, is highest (0.86) at +1.35 eV. Within 1.5 eV of the Fermi level it is lowest (0.029) at −1.05 eV."]}, "run_times": {"this_property": ["Our DFT code, r²SCAN+rVV10 single point with density of states, 2 runs (12 atoms, 8×8×8 k-mesh, 14×14×14 k-mesh for the density of states): 37 to 42 s each on 16 vCPUs (AMD EPYC).", "Of these, the runs added for the analysis of the shells (methods run: r²SCAN+rVV10) used 11 vCPU-minutes.", "Of these, the runs added for the analysis of the Fermi level (methods run: r²SCAN+rVV10) used 9.9 vCPU-minutes.", "A calculation may also rest on runs that weren't added for it."]}}